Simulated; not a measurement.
{"series": "Hf(CH3O)(CH3)* → Hf(CH3O)* + CH3*, on the clean faces of conductors", "what_changes": "the face", "about": "These values are gathered from the members' own records, and the series may have further members that aren't given here. A pair of members is compared in the methods that have both. The methods disagree on it if two put it in opposite orders, each by more than any stated margin, and it's otherwise too close to tell if one is within that margin. Signs are counted likewise. A percentage is null where the mean size is within the margin. Agreement between methods doesn't show that they're right.", "quantities": [{"quantity": "the reaction's energy, in eV", "methods_and_checks": ["Plane-wave PAW DFT. rev-vdW-DF2 made the structures and vibrations, from starts that learned potentials proposed, and r²SCAN+rVV10, optB88-vdW and RPBE are single points on those structures. optB88-vdW is close kin to rev-vdW-DF2, so their agreement shows little, and RPBE has no dispersion, so it binds large fragments too weakly. A star marks what is adsorbed. Each fragment is alone in its cell on a clean face, where a film that grows is crowded and rough. Energies are electronic, with no zero-point energy unless they say so. Against 9 binding energies of H, O and small molecules on Ru, Rh and Ir, derived from measurements, the mean absolute error was 0.33 eV (29% of the mean size) in rev-vdW-DF2, 0.49 (43%) in r²SCAN+rVV10, 0.33 (29%) in optB88-vdW and 0.29 (25%) in RPBE. In rev-vdW-DF2, all of them were too strong. RPBE's error is mostly that of NH₃ and two alkanes, which it binds too weakly or not at all. In rev-vdW-DF2, 7 differences between them of over 0.2 eV (0.61 on average) were 25% off, and 100% had the right sign. So rev-vdW-DF2 missed our pass mark (0.2 eV and 25%, with differences under 50% off and 85% right in sign). Trends between faces are barely tested. No measured case had a halogen, a precursor or a large ligand, or was on Mo or a compound. In all 26 whole reactions that were checked against tabulated enthalpies (of metal halides, carbonyls and RuO₄), all four methods put the way from the gaseous precursor to the film too far uphill, by a mean 1.6 to 1.9 eV a molecule (47% to 57% of the mean size). Their spread doesn't show this error, and how it's shared among the steps is unknown."], "members": [{"member": "HfN(100)", "rev-vdW-DF2": 1.03, "r²SCAN+rVV10": 0.89, "optB88-vdW": 0.94, "RPBE": 0.78}, {"member": "HfSi(210)", "rev-vdW-DF2": 1.08, "r²SCAN+rVV10": 1.25, "optB88-vdW": 1.15, "RPBE": 1.25}], "agreement": {"margin": 0.05, "all methods but RPBE": {"on_each_member's_sign": {"agree": 2, "disagree": 0}, "on_each_pair's_order": {"agree": 0, "disagree": 0, "too_close_to_tell": 1}}, "all methods": {"on_each_member's_sign": {"agree": 2, "disagree": 0}, "on_each_pair's_order": {"agree": 0, "disagree": 0, "too_close_to_tell": 1}}, "r²SCAN+rVV10 against rev-vdW-DF2": {"on_each_member's_sign": {"agree": 2, "disagree": 0}, "on_each_pair's_order": {"agree": 0, "disagree": 0, "too_close_to_tell": 1}, "mean_difference": 0.015, "mean_absolute_difference_as_percent_of_the_mean_size": 14.7, "mean_absolute_difference_in_changes_between_members_as_percent_of_their_mean_size": 620.0}, "optB88-vdW against rev-vdW-DF2": {"on_each_member's_sign": {"agree": 2, "disagree": 0}, "on_each_pair's_order": {"agree": 0, "disagree": 0, "too_close_to_tell": 1}, "mean_difference": -0.01, "mean_absolute_difference_as_percent_of_the_mean_size": 7.6, "mean_absolute_difference_in_changes_between_members_as_percent_of_their_mean_size": 320.0}, "RPBE against rev-vdW-DF2": {"on_each_member's_sign": {"agree": 2, "disagree": 0}, "on_each_pair's_order": {"agree": 0, "disagree": 0, "too_close_to_tell": 1}, "mean_difference": -0.04, "mean_absolute_difference_as_percent_of_the_mean_size": 19.9, "mean_absolute_difference_in_changes_between_members_as_percent_of_their_mean_size": 840.0}}}, {"quantity": "the barrier, as the rise from the reactants to the highest of them, the top and the products, in eV", "methods_and_checks": ["Plane-wave PAW DFT. rev-vdW-DF2 made the structures and vibrations, from starts that learned potentials proposed, and r²SCAN+rVV10, optB88-vdW and RPBE are single points on those structures. optB88-vdW is close kin to rev-vdW-DF2, so their agreement shows little, and RPBE has no dispersion, so it binds large fragments too weakly. A star marks what is adsorbed. Each fragment is alone in its cell on a clean face, where a film that grows is crowded and rough. Energies are electronic, with no zero-point energy unless they say so. Against 15 barriers of small molecules on Ru, Rh, Ir and NiAl, derived from measurements (three are those of functionals that match molecular beams, one of them RPBE), the mean absolute error was 0.41 eV (46% of the mean size) in rev-vdW-DF2, 0.50 (55%) in r²SCAN+rVV10, 0.35 (39%) in optB88-vdW and 0.16 (18%) in RPBE. On average rev-vdW-DF2 put the 7 from the gas 0.56 eV (77%) too low, the 5 splittings on the surface 0.29 eV (31%) too low and the 3 recombinations 0.28 eV (22%) too high. In rev-vdW-DF2, 29 differences between them of over 0.2 eV (0.87 on average) were 58% off, and 86% had the right sign. So rev-vdW-DF2 missed our pass mark (0.2 eV and 25%, with differences under 50% off and 85% right in sign). RPBE met it. Trends between faces are barely tested. No measured case had a halogen, a precursor or a large ligand, or was on Mo or a silicide. In all 26 whole reactions that were checked against tabulated enthalpies (of metal halides, carbonyls and RuO₄), all four methods put the way from the gaseous precursor to the film too far uphill, by a mean 1.6 to 1.9 eV a molecule (47% to 57% of the mean size). Their spread doesn't show this error, and how it's shared among the steps is unknown."], "members": [{"member": "HfN(100)", "rev-vdW-DF2": 1.49, "r²SCAN+rVV10": 1.55, "optB88-vdW": 1.44, "RPBE": 1.5}, {"member": "HfSi(210)", "rev-vdW-DF2": 1.48, "r²SCAN+rVV10": 1.69, "optB88-vdW": 1.46, "RPBE": 1.55}], "agreement": {"margin": 0.05, "all methods but RPBE": {"on_each_member's_sign": {"agree": 2, "disagree": 0}, "on_each_pair's_order": {"agree": 0, "disagree": 0, "too_close_to_tell": 1}}, "all methods": {"on_each_member's_sign": {"agree": 2, "disagree": 0}, "on_each_pair's_order": {"agree": 0, "disagree": 0, "too_close_to_tell": 1}}, "r²SCAN+rVV10 against rev-vdW-DF2": {"on_each_member's_sign": {"agree": 2, "disagree": 0}, "on_each_pair's_order": {"agree": 0, "disagree": 0, "too_close_to_tell": 1}, "mean_difference": 0.135, "mean_absolute_difference_as_percent_of_the_mean_size": 9.1, "mean_absolute_difference_in_changes_between_members_as_percent_of_their_mean_size": null}, "optB88-vdW against rev-vdW-DF2": {"on_each_member's_sign": {"agree": 2, "disagree": 0}, "on_each_pair's_order": {"agree": 0, "disagree": 0, "too_close_to_tell": 1}, "mean_difference": -0.035, "mean_absolute_difference_as_percent_of_the_mean_size": 2.4, "mean_absolute_difference_in_changes_between_members_as_percent_of_their_mean_size": null}, "RPBE against rev-vdW-DF2": {"on_each_member's_sign": {"agree": 2, "disagree": 0}, "on_each_pair's_order": {"agree": 0, "disagree": 0, "too_close_to_tell": 1}, "mean_difference": 0.04, "mean_absolute_difference_as_percent_of_the_mean_size": 2.7, "mean_absolute_difference_in_changes_between_members_as_percent_of_their_mean_size": null}}}]}